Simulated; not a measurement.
{"formula": "Sr2Ag4In3Al", "space_group": "P-4m2", "property": "relaxed structure and formation energy", "method": {"name": "r²SCAN", "program": "dft", "known_error": "On alloys and other crystals with few anions or none in our tests, it missed measured formation enthalpies by 0.05 eV per atom and volumes by 1.5% on average. Its competing phases and elements may have used any of our builds. Put on one zero, their energies agreed within 0.13 meV per atom in nine of ten, but about one magnetic run in fifty ended in another state."}, "notes": ["A learned potential took the relaxation's first steps, and DFT finished it. No distortion of lower symmetry was looked for, except any that an order of spins or orbitals brings, so the crystal may be unstable against one.", "The hull is built from a list of measured and predicted phases of these elements, in the same method. Most of those were relaxed by a learned potential and then loosely by DFT, which in a few left the potential's cell as it was.", "In our tests the cohesive energies of 22 transition metals missed by 0.4 eV per atom on average, and a compound carries its elements' errors in proportion.", "The states at the Fermi level are averaged over about 0.1 eV.", "A label such as Ag1 counts that element's sites, in the structure's order.", "The formation energy is relative to fcc Sr (ferromagnetic in r²SCAN, unlike the real metal; the moments lower that metal by about 8 meV per Sr atom), fcc Ag, tetragonal In and fcc Al.", "Our list of phases has no other structure of this formula, so none was compared."], "values": {"formation_energy_eV_per_atom": -0.298, "energy_above_hull_meV_per_atom": 68, "cohesive_energy_eV_per_atom": 2.88, "band_gap_eV": 0.0, "states_at_fermi_level_per_eV_per_atom": 0.53, "unenhanced_sommerfeld_coefficient_mJ_per_K2_per_mol_of_atoms": 1.26, "density_g_per_cm3": 6.62, "volume_Å3_per_atom": 24.52, "magnetic_order": "none", "dimensions_of_bonding": 3, "is_polar": false, "nearest_neighbours_Å": {"Ag–Al": 2.75, "Ag–In": 2.75, "Sr–Ag": 3.5}, "neighbours": {"Sr": "8 Ag (4 at 3.50 and 4 at 3.76 Å), 6 In (4 at 3.52 and 2 at 3.68 Å) and 2 Al at 3.68 Å", "Ag1 and Ag2": "4 In at 2.79 Å, 4 Ag at 3.23 Å and 4 Sr at 3.76 Å [distorted cuboctahedron]", "Ag3": "3 In (2 at 2.75 and 1 at 2.76 Å), 2 Al at 2.75 Å and 4 Sr at 3.50 Å", "In1": "4 Ag at 2.75 Å, 4 Al at 3.23 Å and 4 Sr at 3.68 Å [distorted cuboctahedron]", "In2": "5 Ag (1 at 2.76 and 4 at 2.79 Å) and 4 Sr at 3.52 Å", "Al": "4 Ag at 2.75 Å, 4 In at 3.23 Å and 4 Sr at 3.68 Å [distorted cuboctahedron]"}, "lowest_mixture_of_other_formulas": [{"formula": "SrIn2", "space_group": "P6_3/mmc", "share_of_atoms": 0.45, "formation_energy_eV_per_atom": -0.621, "structure_is_from": "the Materials Project"}, {"formula": "Sr2Ag6Al3", "space_group": "R-3c", "share_of_atoms": 0.275, "formation_energy_eV_per_atom": -0.286, "structure_is_by_analogy": true}, {"formula": "Ag", "share_of_atoms": 0.15}, {"formula": "Ag4Al", "space_group": "P2_13", "share_of_atoms": 0.125, "formation_energy_eV_per_atom": -0.062, "structure_is_by_analogy": true}], "energy_above_that_mixture_meV_per_atom": 68}, "structure": {"cell": {"a": 4.566, "c": 11.76}, "sites": [["Sr", "2g", 0, 0.5, 0.2544], ["Ag", "1a", 0, 0, 0], ["Ag", "1b", 0.5, 0.5, 0], ["Ag", "2g", 0, 0.5, 0.6299], ["In", "1c", 0.5, 0.5, 0.5], ["In", "2g", 0, 0.5, 0.8643], ["Al", "1d", 0, 0, 0.5]], "relaxed_in": "r²SCAN", "before_relaxation": {"source": "a calculated one from the Alexandria database", "space_group": "P-4m2", "cell": {"a": 4.514, "c": 12.283}, "sites": [["Sr", "2g", 0, 0.5, 0.2586], ["Ag", "1a", 0, 0, 0], ["Ag", "1b", 0.5, 0.5, 0], ["Ag", "2g", 0, 0.5, 0.6335], ["In", "1c", 0.5, 0.5, 0.5], ["In", "2g", 0, 0.5, 0.8605], ["Al", "1d", 0, 0, 0.5]]}}, "notes_on_the_results": {"notes": ["No lower state came from starting with parallel spins."]}, "run_times": {"relaxation_and_ground_state": ["The learned potential PET-MAD, first guess at the structure, which DFT may not use (10 atoms): 18 s on 4 vCPUs (AMD EPYC).", "r²SCAN single point, 5 runs (10 atoms): from 13 s (128 k-points, light settings) to 30 s (384 k-points) on 4 vCPUs (AMD EPYC), summing to 1.8 min.", "r²SCAN relaxation (10 atoms, 144 k-points, 7 steps): 47 s on 4 vCPUs (AMD EPYC).", "r²SCAN relaxation (10 atoms, 384 k-points, 4 steps): 21 s on 16 vCPUs (AMD EPYC).", "r²SCAN single point with band energies (10 atoms, 196 k-points, bands at 93 k-points): 15 s on 16 vCPUs (AMD EPYC).", "Together these used 21 vCPU-minutes."]}}